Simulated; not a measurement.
{"formula": "InAlVF6", "space_group": "P312", "property": "lattice thermal conductivity", "of": {"temperature_K": 600}, "method": {"name": "the phonons' Boltzmann equation with three-phonon, four-phonon and isotope scattering but none by spins, and wave-like tunnelling between branches, on forces from r²SCAN+U", "program": "The DFT code, phono3py 4.13 and FourPhonon 1.3, with our own scripts for the force constants", "known_error": "In our tests near 300 K, some in PBEsol, crystals that were too anharmonic for this method or had imaginary modes came out at 0.3 to 4 times the measured value."}, "notes": ["The crystal is taken as perfectly ordered, and any mixing of its elements on one kind of site, as in a solid solution, would usually lower the conductivity, and greatly if their masses differ widely.", "The forces are those of the ferromagnetic state that was calculated, at 0 K. Heat that the spins carry is left out, and so is their scattering of phonons. That scattering would lower the lattice's part, above all where the spins are disordered. In our test at 300 K, MnF₂, MnO and MnTe, and NiO and Fe₂O₃ with a U, came out at 0.7 to 1.4 times their measured conductivities, but Cr₂O₃ at 3.4 times.", "Wavevectors q are in the reciprocal axes of the conventional cell.", "The remaining notes are on the crystal's structure and ground state.", "In our tests on five chlorides and bromides, the gap in r²SCAN with a U was up to 1.5 eV too narrow. We have tested no fluoride, whose gap may be several eV too narrow.", "r²SCAN+U can choose the wrong magnetic order, or give one to a crystal that really has none."], "caution": "Some of these results are doubtful; see the notes after them.", "values": {"conductivity_W_per_m_K": null}, "structure": {"cell": {"a": 5.258, "c": 5.931}, "sites": [["In", "1a", 0, 0, 0], ["Al", "1d", "1/3", "2/3", 0.5], ["V", "1f", "2/3", "1/3", 0.5], ["F", "6l", 0.0386, 0.3905, 0.3278]], "relaxed_in": "r²SCAN+U (U = 1 eV on V)", "starting_structure": "a calculated one from the Alexandria database"}, "ground_state": {"method": "r²SCAN+U", "program": "dft", "energy_above_hull_meV_per_atom": 60, "magnetic_order": "ferromagnetic", "kind_of_order_is_decided_in_this_method": false}, "notes_on_the_results": {"notes": ["The conductivity isn't settled, since at 600 K the calculated widths of its phonons are on average 9.9% of their frequencies, and we trust this perturbation theory only up to 8%. Without four-phonon scattering, whose calculated rates are unsure once they are so high, the mean width would be 4.1%. The fitted force constants give no imaginary phonon.", "The solution itself came to 0.84 W/(m K), as a mean over directions. That and the figures below may be far off, and count as no values. In our tests, crystals that were too anharmonic mostly came out at 0.4 to 0.9 times their measured conductivities, but CuI at 4 times. The force constants were fitted to the forces in 158 randomly displaced supercells, with Born charges found by perturbation theory with PBEsol+U, on the crystal as relaxed in that, with a U of 2.4 eV on V.", "By direction, the solution came to 1.07 W/(m K) in the plane of a and b, and 0.38 along c.", "The heat capacity is 2.49 MJ/(m³ K). In displacements as large as classical thermal motion's, the cubic forces are 25% of the harmonic ones. The strongest bonds set that figure, which says little of a loosely held atom. Over all the modes, most of which carry little heat, the phonons' widths are on average 9.9% of their frequencies, and would be 4.1% without four-phonon scattering. Four-phonon collisions make 37% of the scattering of those that carry the heat.", "Half of the heat is carried by phonons below 116 cm⁻¹, and nine tenths below 321, in a spectrum that reaches 635 and whose widest gap runs from 458 to 520. Half is carried by free paths of over 0.99 nm, in modes that hold 6.1% of the heat capacity. Half is carried by phonons that are faster than 1.8 km/s, and half by those that live longer than 0.52 ps. These medians follow whichever modes still carry the heat, so more scattering can raise them. Those figures are of the mean over directions. In the worst one, half of the heat is carried by modes that hold 0.70% of the heat capacity, and the carriers' velocities have a median component that way of 1.3 km/s, and their lifetimes a median of 1.3 ps. In the best, those are 4.0%, 1.5 km/s and 0.51 ps.", "By frequency, in steps of 50 cm⁻¹ from zero, the shares of the heat are 28, 17, 12, 15, 12, 4, 4, 2 and 2%, with 4% above 450. By branch, counted from the lowest at each wavevector, the first 6 carry 9, 13, 8, 3, 6 and 10%, and the other 21 together 52%.", "These are the 8 modes with the largest shares of the heat on this mesh of 1,089 wavevectors, each with its number of equivalent wavevectors, its frequency, speed and lifetime, and their joint share: branch 3 at q = (1/11, 0, 0), ×6, 31 cm⁻¹, 4.3 km/s, 3.2 ps, 3.7%; branch 2 at q = (1/11, 0, 0), ×6, 14 cm⁻¹, 2.1 km/s, 9.0 ps, 2.5%; branch 2 at q = (1/11, 0, 1/9), ×12, 19 cm⁻¹, 2.0 km/s, 5.3 ps, 2.5%; branch 1 at q = (1/11, 0, 1/9), ×12, 17 cm⁻¹, 2.1 km/s, 4.7 ps, 2.3%; branch 3 at q = (1/11, 0, 1/9), ×12, 35 cm⁻¹, 3.5 km/s, 0.82 ps, 1.1%; branch 2 at q = (1/11, 1/11, 0), ×6, 24 cm⁻¹, 2.0 km/s, 5.4 ps, 1.1%; branch 2 at q = (2/11, −1/11, 1/9), ×6, 24 cm⁻¹, 1.9 km/s, 6.0 ps, 0.9%; branch 2 at q = (1/11, 0, 2/9), ×12, 29 cm⁻¹, 2.0 km/s, 2.5 ps, 0.9%. The modes nearest Γ also stand for the longer waves that the mesh misses, so their shares, and those of the lowest frequencies, depend on the mesh. The four-phonon rates are sampled at random, so the lifetime and share of a mode that is scattered mostly that way can be far off.", "It would be 46% higher without four-phonon scattering, the same with one isotope of each element, and the same by relaxation times. Tunnelling between modes gives 46% of it, or 0.38 W/(m K), which is left out of the shares of the heat above. Our own correction for the longest sound waves, which phono3py's mesh samples poorly, gives 3% of the conductivity. In grains of 100 nm, whose walls scatter every phonon, it is 0.83 W/(m K), or 99% as much. That includes 0.39 W/(m K) of tunnelling, which was calculated again with the walls' scattering added to the modes' widths. Of the heat in those grains, tunnelling aside, half is carried below 117 cm⁻¹ and nine tenths below 323, and the lowest three branches carry 28%. With tunnelling, the conductivity within such a grain is 1.05 W/(m K) along a, 1.05 along b and 0.37 along c. Tunnelling isn't calculated again for the mean values without four-phonon scattering and with one isotope of each element, but is held at 0.38 W/(m K).", "By the fitted force constants, the lowest optical mode at Γ is 56 cm⁻¹, moving the atoms mostly perpendicular to c, with 62% of its kinetic energy on In and 24% on F; and the lowest mode of the waves that double the cell, at L, is 38 cm⁻¹, moving the atoms mostly perpendicular to c, with 75% of its kinetic energy on In and 13% on F. Under 40 cm⁻¹ the fit can be off by tens of cm⁻¹, and can hide a weak instability. A mode can be low because its atoms are heavy, so these shares needn't show which atom is held most loosely.", "At 600 K its phonons are strongly damped. Heat then also shifts their frequencies, which is left out, and can change the value by a third or more.", "A separate calculation of its harmonic spectrum, by frozen waves, found no imaginary mode at its own wavevectors.", "The remaining notes are on the crystal's structure and ground state.", "The magnetic order is undecided, since the lowest states are too close to rank with confidence.", "The gap depends on the order: in r²SCAN+U and on the same k-points, another state, with opposed spins and no net moment, has a gap that is 0.06 eV wider."]}, "run_times": {"this_property": ["Drawing of randomly displaced supercells: 2 s on 4 vCPUs (AMD EPYC).", "r²SCAN+U single point, 90 runs (spin-polarised): from 7 s (36 atoms, 2×2×2 k-mesh) to 24 s (45 atoms, 12 k-points) on 16 vCPUs (AMD EPYC), summing to 21 min.", "r²SCAN+U single point, 72 runs (spin-polarised): from 15 s (27 atoms, 6 k-points) to 34 s (45 atoms, 4 k-points) on 4 vCPUs (AMD EPYC), summing to 29 min.", "PBEsol+U single point (9 atoms, 81 k-points, spin-polarised): 9 s on 4 vCPUs (AMD EPYC).", "PBEsol+U relaxation (9 atoms, 81 k-points, spin-polarised, 7 steps): 14 s on 4 vCPUs (AMD EPYC).", "PBEsol+U relaxation (9 atoms, 7×7×7 k-mesh, spin-polarised, 2 steps): 9 s on 16 vCPUs (AMD EPYC).", "PBEsol+U single point with band energies, 3 runs (9 atoms, 7×7×7 k-mesh, spin-polarised): from 18 s (bands at 18 k-points) to 26 s (bands at 69 k-points) on 4 vCPUs (AMD EPYC), summing to 62 s.", "PBEsol+U DFPT permittivity and Born charges with their ground state (9 atoms, 5×5×5 k-mesh, further k-points of its own for the field's response, spin-polarised): 20 s on 16 vCPUs (AMD EPYC).", "phono3py and FourPhonon, phonon Boltzmann transport with three-phonon scattering and randomly sampled four-phonon processes, after a fit of force constants to given forces (9 atoms, 1,089 three-phonon q-points): 5.7 min on 16 vCPUs (AMD EPYC).", "Together these used 9.2 vCPU-hours."]}}